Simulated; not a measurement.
{"property": "adsorption energy", "adsorbate": "SiH4", "adsorbate_name": "silane", "adsorbate_formula": "H4Si", "surface": "a free monolayer of MoSe₂", "series": ["Adsorption of the hydrides of Si, P, S and Cl on a free monolayer of MoSe₂, changing the element", "Adsorption of the chlorosilanes on a free monolayer of MoSe₂, changing the number of Cl", "Adsorption of SiH4 on layered materials, changing the material"], "definition": "The energy of the slab with one adsorbate, less those of the relaxed clean slab and the free adsorbate, so that a negative one means binding. It has no zero-point, thermal or spin–orbit term.", "method": "Plane-wave PAW DFT, with a dipole correction and Gaussian smearing of 0.01 eV, extrapolated to none. r²SCAN+rVV10 relaxed the slabs at a cutoff of 570 eV with a shifted 2×2 mesh. rev-vdW-DF2, RPBE-D3, HSE06-D3 and ωB97M-V are self-consistent single points on those structures, at 510 eV (570 for ωB97M-V). D3 is the dftd3 library's, with zero damping for RPBE and Becke–Johnson damping for HSE06. The free adsorbate is in a box, at Γ. The DFT code's cutoffs are the middle of a smooth edge, and its single points have its search for lower electronic states. The slab's runs have no spin, and that with the adsorbate was tested for a magnetic state.", "slab": "The sheet has the bulk crystal's lattice, and one atom is held so that it can't drift. Its cell has 32 Se and 16 Mo, and one adsorbate on one side, which is 0.66 per nm².", "search": "The learned potential PET-MAD with D3 proposed poses from 80 starts and 48 further moves. DFT took a few steps in 10 trials, and went on to relax 4. The search was for the whole molecule, and didn't look for its reactions, whose products may lie much lower. Starts were put in contact, so a barrier may lie between the gas and a structure here.", "known_errors": "Against 9 measured energies of hydrocarbons, N₂ and CO on graphite or graphene, r²SCAN+rVV10 passed our check. It missed them by 0.01 eV on average (3% of their mean), and changes between like cases by 0.02 eV (7%). The other methods' errors in the energies were 6% in rev-vdW-DF2 and 6% in RPBE-D3. None of those adsorbates had Si, so this case counts as unchecked. In 76 adsorptions of molecules on silicon and, less often, its oxide and nitride, mostly weak ones, the mean differences from our values corrected to CCSD(T) were 8% (0.05 eV) for r²SCAN+rVV10, 10% for rev-vdW-DF2, 12% for ωB97M-V, 15% for RPBE-D3 and 17% for HSE06-D3. In 70 random cases, two searches that were at least as thorough as this one differed by over 0.05 eV in five (by up to 1.2 eV, or about 50%), and in a sixth only one of them found a minimum with the molecule whole. So a lower structure is missed in a few per cent or more. In 25 cases, 1.3 to 2 times the area moved the energy by 0.02 eV on average (1%), and 0.19 at most. In 27 cases on nine crystalline faces, a slab half as thick again moved it by 0.01 eV on average (1%) and 0.08 at most, but on rutile TiO₂(110) the thickness moved it by up to 0.3 eV (12%).", "adsorption_energy_eV": {"r²SCAN+rVV10": -0.18, "rev-vdW-DF2": -0.18, "RPBE-D3": -0.22, "HSE06-D3": -0.31, "ωB97M-V": -0.23}, "agreement": "The 5 functionals agree on the sign. They span 0.13 eV, or 72% of r²SCAN+rVV10's value.", "in_r²SCAN+rVV10": {"geometry": {"about": "A bond here is a distance within 0.4 Å of the sum of two covalent radii, or 0.3 Å with H.", "binding": "No atom of it is within bonding distance of the surface, and it has no ordinary hydrogen bond.", "pair_that_comes_nearest_to_a_bond_ang": {"adsorbate Si to surface Se": 3.56}, "height_of_its_lowest_Si_over_the_outermost_Se_ang": 3.54, "its_most_changed_bonds_free_and_adsorbed_ang": {"Si–H": [[1.481, 1.483], [1.481, 1.483], [1.481, 1.483], [1.481, 1.483]]}, "largest_move_in_the_slab_but_for_H_ang": {"Se": 0.01}, "shortest_distance_to_its_periodic_images_ang": 10.81}, "parts_of_the_energy_eV": {"straining_the_slab": 0.0, "straining_the_adsorbate": 0.0, "joining_the_two_in_those_shapes": -0.18}, "rVV10's_term_within_the_whole_eV": -0.13, "bader_charges_e": {"net_on_the_adsorbate's_atoms": -0.01}, "dipole_of_the_free_adsorbate_debye": 0.0, "shift_of_the_vacuum_level_on_adsorption_eV": 0.0, "vibrations": {"about": "Harmonic and unscaled. The slab is fixed. Modes against the surface are rough, and those under 100 cm⁻¹ aren't listed.", "free_per_cm": [2243, 2243, 2242, 2233, 977, 977, 908, 907, 907], "adsorbed_per_cm": [2231, 2229, 2228, 2220, 970, 970, 901, 901, 894, 185, 183], "change_of_zero_point_energy_on_adsorption_eV": 0.02}, "structure": {"about": "In Å, from the slab's nearest atom, with z along the outward normal.", "cell_ang": [[13.222, 0.0, 0.0], [-6.611, 11.45, 0.0], [0.0, 0.0, 20.0]], "adsorbate": ["Si 0.15 -0.02 3.55", "H 1.28 0.76 3.01", "H 0.22 -0.04 5.04", "H 0.23 -1.42 3.05", "H -1.13 0.59 3.13"], "nearest_atoms_of_the_slab": ["Se 0.00 0.00 0.00", "Se 1.65 -2.86 0.01", "Se 1.65 2.86 0.01", "Se 3.30 0.00 0.01", "Se -3.30 0.00 0.01", "Se -1.65 -2.86 0.01", "Se -1.65 2.86 0.01", "Mo 1.65 0.96 -1.65", "Mo 0.00 -1.91 -1.65", "Mo -1.66 0.96 -1.65"]}}, "orbital_levels_from_the_vacuum_eV": {"about": "A thin slab's edges differ from a thick crystal's, and may be those of either face. An empty level within 1.2 eV of the vacuum is left out.", "r²SCAN+rVV10": {"clean_slab_over_the_whole_zone": {"highest_filled": -5.58, "lowest_empty": -4.02}, "free_adsorbate": {"highest_filled": -8.83}, "with_the_adsorbate_on_the_mesh": {"highest_filled": -5.62, "lowest_empty": -3.97, "shares_of_those_on_the_adsorbate": [0.0, 0.0]}}, "HSE06": {"clean_slab_over_the_whole_zone": {"highest_filled": -5.73, "lowest_empty": -3.82}, "free_adsorbate": {"highest_filled": -9.45}, "with_the_adsorbate_on_the_mesh": {"highest_filled": -5.78, "lowest_empty": -3.77, "shares_of_those_on_the_adsorbate": [0.0, 0.0]}}}, "runs_below": "They are those on the slab with its adsorbate, and any that ran out of memory. The references' had like inputs, and are left out with their warnings. The first steps were stopped after six on purpose, which the DFT code can call a failure.", "run_times": ["search for poses with the learned potential PET-MAD-S 1.6.0 and D3 (53 atoms): 468 s on 16 vCPUs (AMD EPYC).", "r²SCAN+rVV10 first steps from several poses in the DFT code, 3 runs (53 atoms): 333 to 689 s each on 8 vCPUs (AMD EPYC).", "r²SCAN+rVV10 relaxation, 3 runs (53 atoms): 74 to 98 s each on 8 vCPUs (AMD EPYC).", "r²SCAN+rVV10 forces at displaced structures, for vibrations, in the DFT code (53 atoms): 2,102 s on 8 vCPUs (AMD EPYC).", "r²SCAN+rVV10 single point, 2 runs (53 atoms): 917 to 948 s each on 8 vCPUs (AMD EPYC).", "rev-vdW-DF2 and RPBE single points (53 atoms): 71 s on 8 vCPUs (AMD EPYC).", "HSE06 single point (53 atoms): 25 s on one H200.", "ωB97M-V single point (53 atoms): 49 s on one H200."]}